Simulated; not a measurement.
{"formula": "YbHf(PO4)2", "space_group": "C2/m", "property": "spin–orbit splittings at the band edges", "method": {"name": "r²SCAN with spin–orbit coupling", "program": "dft", "known_error": "In our tests on 11 semiconductors with no atom heavier than tellurium, r²SCAN's split-off energies were typically 5% under the measured ones (in Carrier and Wei, arXiv:cond-mat/0403409), while its gaps are usually too narrow, and its spin splittings have had only one test against measurement (Sakano et al., arXiv:1205.3005)."}, "notes": ["The bands, and so the gap, were made self-consistent with spin–orbit coupling, with no atom moved.", "The remaining notes are on the crystal's structure and ground state.", "r²SCAN binds trivalent Yb too weakly, by about 0.6 eV for each Yb atom beyond its usual error, and divalent YbCl₂ by 0.4, in our tests against measurement.", "r²SCAN puts ytterbium's filled 4f states too high, so the real gap may be much wider than r²SCAN's.", "With spin–orbit coupling a gap in r²SCAN is usually too narrow, so it needn't be nearer the real one than the gap without."], "structure": {"cell": {"a": 8.216, "b": 5.354, "c": 7.134, "beta": 90.91}, "sites": [["Yb", "2a", 0, 0, 0], ["Hf", "2c", 0, 0, 0.5], ["P", "4i", 0.3592, 0, 0.7369], ["O", "4i", 0.24, 0, 0.5692], ["O", "4i", 0.2803, 0, 0.925], ["O", "8j", 0.032, 0.2626, 0.2838]], "relaxed_in": "r²SCAN", "starting_structure": "a calculated one from the Alexandria database"}, "values": {"r²SCAN_gap_without_the_coupling_eV": 0.11, "r²SCAN_gap_with_the_coupling_eV": 0.0}, "ground_state": {"method": "r²SCAN", "program": "dft", "energy_above_hull_meV_per_atom": 71, "magnetic_order": "none"}, "notes_on_the_results": {"notes": ["With the coupling any gap is under 0.05 eV in this functional, so there are no band edges to tell of."]}, "run_times": {"this_property": ["r²SCAN+SOC single point with band energies (12 atoms, 96 k-points, with a search for the band edges over many further k-points): 35 s on 16 vCPUs (Intel Xeon)."]}}